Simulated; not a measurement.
{"formula": "KPa2O5F", "space_group": "P4/mmm", "property": "spin–orbit splittings at the band edges", "method": {"name": "r²SCAN with spin–orbit coupling", "program": "dft", "known_error": "In our tests on 11 semiconductors with no atom heavier than tellurium, r²SCAN's split-off energies were typically 5% under the measured ones (in Carrier and Wei, arXiv:cond-mat/0403409), while its gaps are usually too narrow, and its spin splittings have had only one test against measurement (Sakano et al., arXiv:1205.3005)."}, "notes": ["The bands, and so the gap, were made self-consistent with spin–orbit coupling, with no atom moved.", "The crystal has an inversion, which with time reversal keeps every level twofold, so no band's spins are split.", "The remaining notes are on the crystal's structure and ground state.", "Few compounds of Pa have been made, so a missing competing phase is likelier than usual.", "Where empty 5f levels set the gap, that in r²SCAN can be far narrower than a hybrid functional's, and we haven't tested it against measurement.", "With spin–orbit coupling a gap in r²SCAN is usually too narrow, so it needn't be nearer the real one than the gap without."], "structure": {"cell": {"a": 4.277, "c": 8.984}, "sites": [["K", "1a", 0, 0, 0], ["Pa", "2h", 0.5, 0.5, 0.2411], ["O", "1c", 0.5, 0.5, 0], ["O", "4i", 0, 0.5, 0.2294], ["F", "1d", 0.5, 0.5, 0.5]], "relaxed_in": "r²SCAN", "starting_structure": "a calculated one from the Alexandria database"}, "values": {"r²SCAN_gap_without_the_coupling_eV": 3.45, "r²SCAN_gap_with_the_coupling_eV": 2.77, "valence_top_at": "Γ", "conduction_bottom_at": "M", "valence_spin_splitting_meV": 0, "valence_spin_splitting_coefficient_α_eV_Å": 0, "conduction_spin_splitting_meV": 0, "conduction_spin_splitting_coefficient_α_eV_Å": 0}, "ground_state": {"method": "r²SCAN", "program": "dft", "energy_above_hull_meV_per_atom": 67, "magnetic_order": "none"}, "notes_on_the_results": {"notes": ["Without the coupling, neither edge is a threefold level that lies clear of the other bands, so no split-off energy is given."]}, "run_times": {"this_property": ["r²SCAN+SOC single point with band energies (9 atoms, 64 k-points, with a search for the band edges over many further k-points): 9 s on 16 vCPUs (Intel Xeon)."]}}